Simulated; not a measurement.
{"formula": "Na2NpO4", "space_group": "Pbam", "property": "band gap", "method": {"name": "HSE06, without phonons or spin–orbit coupling", "program": "dft", "known_error": "We have no test on such magnets, and in our tests on four magnetic dioxides of actinides HSE06 missed the measured gap by 0.3 eV on average."}, "notes": ["Whether the gap is direct is judged in the zone of the magnetic cell, which is twice as large as the crystal's primitive cell and folds its bands.", "Spin–orbit coupling, which is left out, splits a partly filled f shell, and may change this gap markedly.", "The remaining notes are on the crystal's structure and ground state.", "A partly filled 5f shell has several states in r²SCAN, and a calculation can end in one that is up to 0.1 eV per atom above the lowest, with another gap and another ranking of the magnetic orders.", "The ground state's moments on neptunium are the spins alone, without the orbital moments that spin–orbit coupling brings. The real moments on neptunium, and their order, may be quite different, or they may vanish.", "r²SCAN puts the filled 5f levels of neptunium too high and the empty ones too low, so the real gap may be much wider than r²SCAN's, as it was by 1.5 to 2 eV in our tests of three dioxides.", "r²SCAN can choose the wrong magnetic order, or give one to a crystal that really has none."], "structure": {"cell": {"a": 5.691, "b": 9.633, "c": 3.473}, "sites": [["Na", "4g", 0.0619, 0.3167, 0], ["Np", "2b", 0, 0, 0.5], ["O", "4g", 0.2121, 0.0538, 0], ["O", "4h", 0.1396, 0.8217, 0.5]], "relaxed_in": "r²SCAN", "starting_structure": "a calculated one from the Open Quantum Materials Database"}, "values": {"band_gap_eV": 3.43, "gap_type": "direct", "least_direct_gap_eV": 3.43, "band_gap_with_spin_orbit_eV": null}, "ground_state": {"method": "r²SCAN", "program": "dft", "energy_above_hull_meV_per_atom": 0, "band_gap_eV": 1.52, "band_gap_with_spin_orbit_eV": 1.21, "magnetic_order": "antiferromagnetic"}, "notes_on_the_results": {"notes": ["HSE06 with spin–orbit coupling isn't set up here for magnets. The change that the coupling makes in r²SCAN would leave a gap of 3.12 eV, but what it does to this partly filled shell there needn't hold in HSE06."]}, "run_times": {"this_property": ["HSE06 single point with band energies, 2 runs (28 atoms, 24 k-points, bands at 4 k-points, spin-polarised): 8.0 to 8.7 min each on 16 vCPUs (AMD EPYC).", "PBEsol+U single point, 2 runs (28 atoms, 8 k-points, spin-polarised): 9 to 11 s each on 4 vCPUs (AMD EPYC).", "PBEsol+U search for the lowest filling of the orbitals (28 atoms, 8 k-points, spin-polarised, light settings): 12 s on 4 vCPUs (AMD EPYC).", "Together these used 4.5 vCPU-hours."]}}